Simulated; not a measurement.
{"formula": "Au2S", "space_group": "Cmcm", "property": "electric field gradients and quadrupole couplings", "method": {"name": "r²SCAN", "program": "dft", "known_error": "These runs use's own PAW data, which differ from the ground state's."}, "notes": ["The gradients are for atoms at rest. Vzz is the tensor's principal value of largest size. A coupling is the size of eQVzz/h, for the isotope's tabulated quadrupole moment Q (Stone, IAEA, INDC(NDS)-0833, 2021). A site's number counts its element's sites in the structure's order.", "Spin–orbit coupling is left out, which can move the gradients at and beside Au. In our tests it moved some heavy elements' by next to nothing, and Bi's in Bi₂Se₃ by over half."], "caution": "Some of these results are doubtful; see the notes after them.", "structure": {"cell": {"a": 4.496, "b": 8.749, "c": 7.28}, "sites": [["Au", "4a", 0, 0, 0], ["Au", "4c", 0, 0.2606, 0.25], ["S", "4c", 0, 0.8361, 0.25]], "relaxed_in": "r²SCAN", "starting_structure": "a calculated one from the Alexandria database"}, "values": {"sites": {"Au1": {"Vzz_1e21_V_per_m2": -40.8, "asymmetry": 0.36, "Vzz_axis": "towards a neighbouring S", "isotope": "197Au", "quadrupole_coupling_size_MHz": 540, "highest_NQR_line_MHz": 276}, "Au2": {"Vzz_1e21_V_per_m2": -32.8, "asymmetry": 0.36, "Vzz_axis": "along a", "isotope": "197Au", "quadrupole_coupling_size_MHz": 434, "highest_NQR_line_MHz": 222}, "S": {"Vzz_1e21_V_per_m2": 3.21, "asymmetry": 0.88, "isotope": "33S", "quadrupole_coupling_size_MHz": 5.39, "highest_NQR_line_MHz": 3.03}}}, "ground_state": {"method": "r²SCAN", "program": "dft", "energy_above_hull_meV_per_atom": 78, "magnetic_order": "none"}, "notes_on_the_results": {"notes": ["By Löwdin's projections in the DFT code, Au1's d orbitals hold 9.66 electrons, and dxy + dx²−y² − (dxz + dyz)/2 − dz² is +0.26, with z along the axis of Vzz; Au2's d orbitals hold 9.73 electrons, and dxy + dx²−y² − (dxz + dyz)/2 − dz² is +0.17, with z along the axis of Vzz. These counts move charge from anions to cations, so they compare only between sites with like neighbours, and to about 0.03 electron. A positive imbalance makes Vzz more positive, but uneven p orbitals, which aren't counted, often outweigh it.", "The gradient at Au1 and Au2 is less sure than the known error says. Those of linear gold(I) were 11 to 38% too small, and those of square-planar gold(III) up to 1.9 mm/s off, most of all where the measured one is near zero.", "Where the asymmetry is near 1, Vzz's sign and axis say little.", "The remaining notes are on the crystal's structure and ground state.", "The crystal lies 78 meV per atom above another structure of this formula, a measured one (COD 1510461) in space group Pn-3m.", "In r²SCAN, a gap as narrow as this crystal's is often half the real one, or less."]}, "run_times": {"this_property": ["r²SCAN single point with electric field gradients (6 atoms, 320 k-points): 23 s on 4 vCPUs (Intel Xeon).", "r²SCAN single point (6 atoms, 320 k-points): 10 s on 4 vCPUs (AMD EPYC).", "Together these used 2.2 vCPU-minutes."]}}